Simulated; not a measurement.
{"formula": "Sr5Bi2Te2S6", "space_group": "P-3m1", "property": "one free layer's structure and bands, and the energy to peel it off the crystal", "method": {"name": "r²SCAN+rVV10, with HSE06 for the gap that is marked so", "program": "dft", "known_error": "In our tests its exfoliation energies lay within the wide scatter of measurements for three crystals and 35% under the one measurement for a fourth, the gaps of 11 monolayers were on average a fifth narrower than tunnelling spectra give on a substrate (which itself narrows them), and the ionisation energies of three dichalcogenides were within 0.15 eV of the usual values on a substrate, so that with the narrow gaps their affinities came out 0.4 to 0.6 eV too large, while wide-gap BN's ionisation energy was 1.5 eV too small. Those tests were all without HSE06."}, "notes": ["The layer's other figures leave out spin–orbit coupling.", "The shortest contact between the crystal's layers is Te–Te.", "The layer was relaxed with about 14 Å of vacuum between its images, keeping its symmetry, and wasn't tested for distortions or unstable vibrations. Its cell is converged to about 0.3% by its stress, with any steps made between relaxations in fixed cells.", "The space group and the ground state are the bulk crystal's, as are the sizes of the errors in the later notes, though their warnings about the method hold for the layer too.", "The remaining notes are on the crystal's structure and ground state.", "The ground state's two gaps alone don't show whether spin–orbit coupling has inverted the bands.", "Without spin–orbit coupling, the gap in r²SCAN+rVV10 of a compound of Pb, Bi or Po can be far wider than the real one, as it is in PbTe and Bi₂Te₃.", "With spin–orbit coupling a gap in r²SCAN+rVV10 is usually too narrow, unless the bands are inverted, so it needn't be nearer the real one than the gap without."], "caution": "Some of these results are doubtful; see the notes after them.", "values": {"exfoliation_energy_meV_per_Å2": 18.0, "exfoliation_energy_meV_per_atom": 19, "layer_band_gap_eV": 1.86, "layer_gap_is_direct": false, "layer_least_direct_gap_eV": 2.1, "layer_valence_top_at": "a point 0.2 of the way from Γ to K", "layer_conduction_bottom_at": "Γ", "layer_band_gap_hse06_eV": 2.13, "layer_band_gap_with_spin_orbit_eV": 0.98, "layer_ionisation_energy_eV": 5.91, "layer_electron_affinity_eV": 4.05, "layer_magnetic_order": "none", "layer_thickness_between_outermost_nuclei_Å": 24.39, "layer_strain_when_freed_percent": 0.0, "layer_spacing_in_the_crystal_Å": 27.58, "shortest_contact_between_layers_Å": 4.02}, "structure": {"free_layer": {"layer_group_in_its_standard_setting": "p-3m1", "cell": {"a": 4.259, "b": 4.259, "gamma": 120.0}, "columns": ["element", "x", "y", "height_Å"], "atoms": [["Sr", 0.6667, 0.3333, -6.94], ["Sr", 0.3333, 0.6667, -3.47], ["Sr", 0.0, 0.0, 0.0], ["Sr", 0.6667, 0.3333, 3.47], ["Sr", 0.3333, 0.6667, 6.94], ["Bi", 0.0, 0.0, -10.435], ["Bi", 0.0, 0.0, 10.435], ["Te", 0.6667, 0.3333, -12.197], ["Te", 0.3333, 0.6667, 12.197], ["S", 0.3333, 0.6667, -8.636], ["S", 0.0, 0.0, -5.204], ["S", 0.6667, 0.3333, -1.735], ["S", 0.3333, 0.6667, 1.735], ["S", 0.0, 0.0, 5.204], ["S", 0.6667, 0.3333, 8.636]], "relaxed_in": "r²SCAN+rVV10"}, "bulk_crystal": {"cell": {"a": 4.259, "c": 27.577}, "sites": [["Sr", "1a", 0, 0, 0], ["Sr", "2d", "1/3", "2/3", 0.1258], ["Sr", "2d", "1/3", "2/3", 0.7483], ["Bi", "2c", 0, 0, 0.3782], ["Te", "2d", "1/3", "2/3", 0.5577], ["S", "2c", 0, 0, 0.1887], ["S", "2d", "1/3", "2/3", 0.3132], ["S", "2d", "1/3", "2/3", 0.9371]], "relaxed_in": "r²SCAN+rVV10", "starting_structure": "a calculated one, made by putting other elements into a structure from the Materials Project or the Crystallography Open Database and relaxing it with the learned potential PET-OMat"}}, "ground_state": {"method": "r²SCAN+rVV10", "program": "dft", "energy_above_hull_meV_per_atom": 9, "magnetic_order": "none"}, "notes_on_the_results": {"notes": ["Where the edges lie is less sure than the gap, since other valleys may come close.", "In HSE06, by the DFT code, at the same positions and without spin–orbit coupling, the layer's gap is 2.13 eV, indirect by 0.26 eV. The crystal's gap in HSE06 is 1.60 eV.", "In the DFT code's r²SCAN+rVV10, the layer's gap is 0.98 eV with spin–orbit coupling and 1.86 eV without."]}, "run_times": {"this_property": ["r²SCAN+rVV10 single point, 7 runs (15 atoms): from 13 s to 21 s (both of those: 36 k-points, cell with vacuum) on 4 vCPUs (AMD EPYC), summing to 1.8 min.", "r²SCAN+rVV10 single point (15 atoms, 36 k-points): 8 s on 16 vCPUs (AMD EPYC).", "r²SCAN+rVV10 relaxation in a fixed cell, 2 runs (15 atoms, 36 k-points, cell with vacuum): 13 s (5 steps) and 16 s (4 steps) on 16 vCPUs (AMD EPYC).", "r²SCAN+rVV10 single point with band energies, 12 runs (15 atoms, cell with vacuum): from 8 s (36 k-points, bands at 13 k-points) to 41 s (27 k-points, bands at 13 k-points) on 16 vCPUs (AMD EPYC), summing to 3.1 min.", "HSE06 single point with band energies (15 atoms, 27 k-points, bands at 2 k-points, cell with vacuum): 36 s on 16 vCPUs (AMD EPYC).", "HSE06 single point (15 atoms, 49 k-points): 27 s on 16 vCPUs (AMD EPYC).", "r²SCAN+rVV10+SOC single point with band energies, 2 runs (15 atoms, 25 k-points, cell with vacuum): 17 s (with a search for the band edges over many further k-points) and 20 s (bands at 12 k-points) on 16 vCPUs (AMD EPYC).", "Together these used 93 vCPU-minutes."]}}